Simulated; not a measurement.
{"formula": "Mn5Al", "space_group": "C2/m", "property": "plasma frequency and Fermi velocity", "method": {"name": "r²SCAN", "program": "The DFT code and BoltzTraP2 26.3.1", "known_error": "In our tests on 28 metals, its plasma frequencies missed the measured ones by 13% in the median and were mostly too high, most of all in the magnets Fe and FeSn, at 1.7 and 2.6 times the measured."}, "notes": ["BoltzTraP2 interpolated the bands from 872 irreducible k-points. The sums over the Fermi surface are at 300 K, without spin–orbit coupling. The plasma frequency is Drude's, unscreened. All electrons are taken to have one mean free path λ, which isn't calculated. Correlations that make electrons heavier are left out.", "These are the figures of the magnetic order that is given, and can change much with that order.", "The remaining notes are on the crystal's structure and ground state.", "r²SCAN can give a metal moments that are too large, or that the real one lacks, and can choose the wrong order.", "r²SCAN's large moments on Mn made several metals' volumes over 5% too large in our tests."], "caution": "The crystal's structure or ground state is in some doubt; see the notes after the results.", "structure": {"cell": {"a": 9.198, "b": 4.334, "c": 5.321, "beta": 125.44}, "sites": [["Mn", "2a", 0, 0, 0], ["Mn", "4i", 0.3364, 0, 0.622], ["Mn", "4i", 0.3296, 0, 0.1172], ["Al", "2c", 0, 0, 0.5]], "relaxed_in": "r²SCAN", "starting_structure": "a calculated one from the Alexandria database"}, "values": {"plasma_frequency_eV": 2.48, "rms_fermi_velocity_1e5_m_per_s": 2.59, "resistivity_times_mean_free_path_1e-16_ohm_m2": 22.1, "lowest_plasma_frequency_eV": 2.13, "highest_plasma_frequency_eV": 2.75, "resistivity_times_mean_free_path_along_best_axis_1e-16_ohm_m2": 18.5, "resistivity_times_mean_free_path_along_worst_axis_1e-16_ohm_m2": 29.7}, "ground_state": {"method": "r²SCAN", "program": "dft", "energy_above_hull_meV_per_atom": 8, "magnetic_order": "antiferromagnetic"}, "notes_on_the_results": {"notes": ["The plasma frequency is 2.75 eV at 5° from the normal to the ab plane, 2.51 along b and 2.13 at 5° from a, with a root mean square of 2.48. On their own k-mesh, these sums have 0.50 states per eV and atom at the Fermi level.", "The resistivity times λ is 18.5 × 10⁻¹⁶ Ω m² at 7° from the normal to the ab plane, 20.8 along b and 29.7 at 7° from a, with a harmonic mean of 22.1.", "The remaining notes are on the crystal's structure and ground state.", "The crystal's relaxation moved far from the starting structure."]}, "run_times": {"this_property": ["r²SCAN single point with band energies, 6 runs (12 atoms, 588 k-points, spin-polarised): from 25 s (bands at 126 k-points) to 47 s (bands at 436 k-points) on 16 vCPUs (AMD EPYC), summing to 3.9 min.", "BoltzTraP2, band interpolation and Boltzmann transport, 3 runs (12 atoms, 14 bands): from 5 s (126 irreducible k-points) to 7 s (872 irreducible k-points) on 4 vCPUs (Intel Xeon), summing to 17 s.", "Together these used 63 vCPU-minutes."]}}